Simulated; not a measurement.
{"formula": "Sr3Co4Sn4", "space_group": "I-43m", "property": "magnetic ground state among collinear orders", "method": {"name": "r²SCAN", "program": "dft", "known_error": "On metals of V to Ni other than oxides and halides in our tests, it told rightly whether a magnet has a net moment or is an antiferromagnet in 82 of 96, made strong magnets' net moments 14% too large on average, and gave moments to 13 of 22 that have no magnetic order. Its competing phases and elements may have used any of our builds. Put on one zero, their energies agreed within 0.13 meV per atom in nine of ten, but about one magnetic run in fifty ended in another state."}, "notes": ["The moments are spins alone, and a site's is that within a sphere whose radius is about 0.4 of its atom's shortest bond.", "The values with spin–orbit coupling rest on a further run, with no atom moved and the spins started along c. All the others leave it out.", "Moments that are too large can reverse the polarisation's sign, as they do in iron.", "r²SCAN puts the magnetic metals Cr, Fe and Co too low in energy beside many of their compounds, so one that has been made can seem unstable, most of all where that element is among its competing phases.", "In our tests r²SCAN made most magnetic metals' net moments too large, a few by over half. A weak moment can be several times too large, and even a large one may not be real."], "caution": "Some of these results are doubtful; see the notes after them.", "structure": {"cell": {"a": 7.987}, "sites": [["Sr", "6b", 0, 0.5, 0.5], ["Co", "8c", 0.1138, 0.1138, 0.1138], ["Sn", "8c", 0.3016, 0.3016, 0.3016]], "relaxed_in": "r²SCAN", "starting_structure": "a calculated one from the Alexandria database"}, "values": {"magnetic_order": "ferrimagnetic", "kind_of_order_is_decided_in_this_method": false, "net_moment_μB_per_formula_unit": 3.18, "magnetisation_T": 0.15, "site_moments_μB": {"Co": [1.68, -1.66]}, "spin_polarisation_at_fermi_level_percent": -52, "with_spin_orbit": {"sizes_of_spin_moments_μB": {"Co": 1.67}, "net_spin_moment_μB_per_formula_unit": 3.17}, "without_it_on_the_same_k_points": {"sizes_of_spin_moments_μB": {"Co": 1.68}, "net_spin_moment_μB_per_formula_unit": 3.17}, "list_of_orders": [{"order": "spins opposed in none of the Co–Co pairs at 2.48 Å and half at 5.07 Å", "energy_meV_per_magnetic_atom": -14.1}, {"order": "spins opposed in none of the Co–Co pairs at 2.48 Å and all at 5.07 Å", "energy_meV_per_magnetic_atom": -12.3}, {"order": "the ground state's order (spins opposed in half of the Co–Co pairs at 2.48 Å and half at 5.07 Å)", "energy_meV_per_magnetic_atom": -6.1}, {"order": "spins opposed in 2/3 of the Co–Co pairs at 2.48 Å and 2/3 at 5.07 Å", "energy_meV_per_magnetic_atom": -0.5}, {"order": "parallel spins", "energy_meV_per_magnetic_atom": 0}]}, "ground_state": {"method": "r²SCAN", "program": "dft", "energy_above_hull_meV_per_atom": 210}, "notes_on_the_results": {"notes": ["By their coarse meshes of k-points, the list's energies can be several meV off.", "The polarisation is averaged over about 0.1 eV, and is negative since it favours the minority spin.", "The magnetic order is undecided, since the lowest states are too close to rank with confidence. One of them has opposed spins and no net moment, and the values are for another. Spins are opposed in half of the Co–Co pairs at 2.57 Å.", "This is the lowest state found from seven collinear starts. The list's distances and energies, per Co, are from rougher runs with fewer k-points, on the structure relaxed from parallel spins. With the two compared states relaxed and with the full k-points, this state lies 49 meV per Co below parallel spins. The order that is lowest in the list ends 23 meV per Co above this one. The list leaves out further states, from +1.0 up.", "By our own fit to the orders' energies, the couplings compete. So a non-collinear order, which this search leaves out, may be lower.", "In its magnetic order, a distortion strains the crystal by up to 1.9% and shifts atoms by up to 0.09 Å, which is averaged out in the structure that is given."]}}